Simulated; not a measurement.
{"formula": "IrTe3", "space_group": "P2_1/c", "property": "electric field gradients and quadrupole couplings", "method": {"name": "r²SCAN+rVV10", "program": "dft", "known_error": "These runs use's own PAW data, which differ from the ground state's."}, "notes": ["The gradients are for atoms at rest. Vzz is the tensor's principal value of largest size. A coupling is the size of eQVzz/h, for the isotope's tabulated quadrupole moment Q (Stone, IAEA, INDC(NDS)-0833, 2021). A site's number counts its element's sites in the structure's order.", "Spin–orbit coupling is left out, which can move the gradients at and beside Ir and Te. In our tests it moved some heavy elements' by next to nothing, and Bi's in Bi₂Se₃ by over half."], "caution": "Some of these results are doubtful; see the notes after them.", "values": {"sites": {"Ir1": {"Vzz_1e21_V_per_m2": -3.61, "asymmetry": 0.31, "Vzz_axis": "at 46° to its shortest bond (to Te)", "isotope": "191Ir", "quadrupole_coupling_size_MHz": 71.3, "highest_NQR_line_MHz": 36.2}, "Ir2": {"Vzz_1e21_V_per_m2": -3.74, "asymmetry": 0.65, "Vzz_axis": "at 35° to its shortest bond (to Te)", "isotope": "191Ir", "quadrupole_coupling_size_MHz": 73.8, "highest_NQR_line_MHz": 39.4}, "Te1": {"Vzz_1e21_V_per_m2": -16.6, "asymmetry": 0.21}, "Te2": {"Vzz_1e21_V_per_m2": 48.9, "asymmetry": 0.81}, "Te3": {"Vzz_1e21_V_per_m2": 50.7, "asymmetry": 0.8}, "Te4": {"Vzz_1e21_V_per_m2": 43.2, "asymmetry": 0.65}, "Te5": {"Vzz_1e21_V_per_m2": 43.6, "asymmetry": 0.66}, "Te6": {"Vzz_1e21_V_per_m2": -48.0, "asymmetry": 0.1}}}, "structure": {"cell": {"a": 7.709, "b": 11.578, "c": 11.471, "beta": 119.13}, "sites": [["Ir", "4e", -0.0012, 0.0003, 0.3181], ["Ir", "4e", 0.0519, 0.7105, 0.5169], ["Te", "4e", 0.1889, 0.1041, 0.5614], ["Te", "4e", 0.1925, 0.1188, 0.903], ["Te", "4e", 0.1916, 0.1188, 0.2233], ["Te", "4e", 0.2575, 0.6713, 0.2404], ["Te", "4e", 0.2587, 0.6681, 0.93], ["Te", "4e", 0.3248, 0.5546, 0.6065]], "relaxed_in": "r²SCAN+rVV10", "starting_structure": "a guess, made by putting other elements into another crystal's structure, and relaxing or resizing it with learned potentials"}, "ground_state": {"method": "r²SCAN+rVV10", "program": "dft", "energy_above_hull_meV_per_atom": 0, "magnetic_order": "none"}, "notes_on_the_results": {"notes": ["By Löwdin's projections in the DFT code, Ir1's d orbitals hold 8.10 electrons, and dxy + dx²−y² − (dxz + dyz)/2 − dz² is −0.11, with z along the axis of Vzz; Ir2's d orbitals hold 8.10 electrons, and dxy + dx²−y² − (dxz + dyz)/2 − dz² is −0.01, with z along the axis of Vzz. These counts move charge from anions to cations, so they compare only between sites with like neighbours, and to about 0.03 electron. A positive imbalance makes Vzz more positive, but uneven p orbitals, which aren't counted, often outweigh it.", "The gradient at Ir1 and Ir2 is less sure than the known error says.", "Where the asymmetry is near 1, Vzz's sign and axis say little.", "The remaining notes are on the crystal's structure and ground state.", "The ground state's band edges weren't searched for again with spin–orbit coupling, so its gap with that may be too wide.", "In r²SCAN+rVV10, a gap as narrow as this crystal's is often half the real one, or less."]}, "run_times": {"this_property": ["r²SCAN+rVV10 single point with electric field gradients (32 atoms, 48 k-points): 91 s on 4 vCPUs (Intel Xeon).", "r²SCAN+rVV10 single point (32 atoms, 48 k-points): 50 s on 16 vCPUs (AMD EPYC).", "Together these used 19 vCPU-minutes."]}}